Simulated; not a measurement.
{"formula": "ScHfRh4Si2", "space_group": "Amm2", "property": "orbital make-up of the electronic states", "method": {"name": "r²SCAN, with Löwdin's projections of the states", "program": "our DFT code", "known_error": "In our tests on 61 crystals, our DFT code and VASP agreed within 0.05 eV on a centre and 1 point on a share nine times in ten, but another choice of orbitals often changes a share by 10 to 60% of itself, and typically moves a centre by 0.1 eV, or by 0.3 for an early metal's d and 0.7 for a metal's p."}, "notes": ["Our DFT code projects the states on free atoms' orbitals, made orthogonal by Löwdin's method, and our own script averages over energy, so counts and shares are approximate.", "A shell's centre is the mean energy of the middle 80% of its filled states, over all its element's atoms, and its marks are the means around their 10% and 90% points. Its count includes its share of the bonds, so a formally empty shell has one too.", "Energies are from the Fermi level, and states are counted down to −12 eV, or −17 for Sc 3d, Hf 5d and Si 3p. A shell may have gaps between its marks, so its centre is a mean and needn't be a level. Weight in a distant band can pull a mark far out, and the centre too.", "Densities of states are of both spins, and are converged to about 5%, except beside narrow peaks and in dips. Those at the Fermi level are averaged over about 0.1 eV, so beside a steep edge they take in its tail.", "The rest of the states lies in shells that aren't named, such as most elements' outer s, or in no orbital, as between the atoms. Most metals' empty p shells aren't projected on, so their neighbours' counts and shares take in part of that weight.", "The d shell of Sc is wide enough to take in part of the neighbours' states, so its weight in the filled states and at the Fermi level can be too high.", "These states are calculated without spin–orbit coupling, which would split Hf 5d."], "values": {"filled_shells": {"Sc 3d": {"electrons_per_atom": 1.8, "centre_eV": -2.51, "lower_mark_eV": -5.3, "upper_mark_eV": -0.5}, "Hf 5d": {"electrons_per_atom": 2.9, "centre_eV": -3.08, "lower_mark_eV": -6.0, "upper_mark_eV": -0.7}, "Rh 4d": {"electrons_per_atom": 8.4, "centre_eV": -3.05, "lower_mark_eV": -5.1, "upper_mark_eV": -1.2}, "Si 3p": {"electrons_per_atom": 2.8, "centre_eV": -4.34, "lower_mark_eV": -6.4, "upper_mark_eV": -1.1}}, "states_at_the_fermi_level_per_eV_per_atom": 0.39, "mean_states_per_eV_per_atom_in_ranges_from_the_fermi_level": {"−1.5 to 0 eV": 0.62, "−0.3 to 0 eV": 0.45, "0 to 0.3 eV": 0.32, "0 to 1.5 eV": 0.49}, "shares_at_the_fermi_level_percent": {"Rh 4d": 48, "Si 3p": 13, "Hf 5d": 12, "Sc 3d": 11, "the rest": 15}, "states_at_the_fermi_level_per_eV_per_atom_of_its_element": {"Sc 3d": 0.36, "Hf 5d": 0.37, "Rh 4d": 0.38, "Si 3p": 0.2}}, "structure": {"cell": {"a": 7.181, "b": 3.132, "c": 10.677}, "sites": [["Sc", "2a", 0, 0, 0], ["Hf", "2b", 0.5, 0, 0.061], ["Rh", "4c", 0.2065, 0, 0.666], ["Rh", "4c", 0.2967, 0, 0.3937], ["Si", "2a", 0, 0, 0.274], ["Si", "2b", 0.5, 0, 0.7871]], "relaxed_in": "r²SCAN", "starting_structure": "a calculated one from the Open Quantum Materials Database"}, "ground_state": {"method": "r²SCAN", "program": "our DFT code", "energy_above_hull_meV_per_atom": 48, "magnetic_order": "none"}, "notes_on_the_results": {"notes": ["Within 1.5 eV of the Fermi level the density of states, per eV and atom and averaged over about 0.1 eV, is highest (0.96) at +1.45 eV. Within 1.5 eV of the Fermi level it is lowest (0.30) at +0.15 eV."]}, "run_times": {"this_property": ["Our DFT code, r²SCAN single point with density of states (8 atoms, 720 k-points, 4,356-point k-mesh for the density of states): 63 s on 16 vCPUs (AMD EPYC)."]}}